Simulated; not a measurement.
{"series": "SH, at the dangling bond that H123 leaves in a stack of SiO₂ on Si(110), and in stacks of the same bonding, by the channel's share of Ge", "what_changes": "the channel's share of Ge", "about": "These values are gathered from the members' own records, and the series may have further members that aren't given here. A pair of members is compared in the methods that have both. The methods disagree on it if two put it in opposite orders, each by more than any stated margin, and it's otherwise too close to tell if one is within that margin. Signs are counted likewise. A percentage is null where the mean size is within the margin. Agreement between methods doesn't show that they're right.", "quantities": [{"quantity": "the binding energy against the free atoms or radicals, in eV, with the Fermi level at mid-gap in the material that each member names", "methods_and_checks": [{"for": ["0%: a dangling bond on Si, backed by two O and one Si, with Si"], "about": "Plane-wave PAW DFT, with waves that fade out about a cutoff of 510 eV and end at 561, the one k-point (¼, ¼, ¼) and 0.01 eV of Gaussian smearing. The meta-GGA r²SCAN and the screened hybrid HSE06 each relaxed all the atoms, at a fixed lattice. The learned potential PET-MAD proposed the forms. Each defect is in its lowest held charge, and a group such as OH is whole unless a note says otherwise. A layer's band edges are calculated apart, in the same functional on a k-mesh, and lined up by the potential at its inner atoms. They are the bulk material's, and lack a thin layer's confinement, though a monolayer's are those of the lone sheet. A crystal's have r²SCAN's shift from spin–orbit coupling, which nothing else has, and a glass's lie in the tails of its bands. Against 10 measured activation energies of H₂'s reaction with dangling bonds and of the H's loss, with zero-point terms, HSE06 was 0.35 eV off on average (16% of their size). That missed our marks, but beat predicting no change between like cases. The others' mean misses were: HISS 0.36 eV (17%), r²SCAN 0.39 eV (18%). At the Si and Ge of a channel, its barriers counted from H₂ in the gas were on average 0.33 eV too low (21%), and its energies to free an H atom 0.48 eV too high (18%). Some of the measured barriers count from H₂ dissolved in the oxide, which could move that first error by 0.1 eV (6%) either way. Those are all in Si, SiGe, SiC or SiO₂, and no other material's, passivant's or step's energy was checked. r²SCAN's anharmonic X–H stretches were on average 2.6% from 12 measured ones, some of them on free surfaces. That failed our check, as it did no better between like cases than predicting no change. Against 10 measured levels of dangling bonds at Si and SiC under SiO₂, HSE06 was 0.58 eV off on average (28% of the gap). That failed our check, as it did no better between like cases than predicting no change. On Si its +1/0 levels were on average 0.31 eV too low (28%), and its 0/−1 levels 0.13 eV too high (12%). On SiC those of a C adatom over a second-layer C, which may not be the measured centre, were 2.01 eV too high (62%). Against 46 measured levels of main-group defects in bulk crystals, placed in the middle of such stacks' channels, HSE06 gave a value for 43, and was 0.13 eV off on average (7% of the gap). That missed our marks, but beat predicting no change between like cases. Against 24 measured levels of transition metals placed likewise, HSE06 was 0.18 eV off on average (13% of the gap). That passed our check. Against 9 measured levels in insulators, which are less surely assigned, HSE06 gave a value for 7, and was 0.54 eV off on average (8% of the insulator's calculated gap), mostly too low. That missed our marks, but beat predicting no change between like cases. Against 36 measured valence offsets at insulators, HSE06 was 0.73 eV off on average (36% of their size), mostly too low. That missed our marks, but beat predicting no change between like cases. HSE06's isotropic hyperfine couplings were a median of 22% from 9 measured ones. That missed our marks, but beat predicting no change between like cases. For SiO₂ on Si(110), the HSE06 barrier for holes from Si into amorphous SiO₂, as a mean over its interfaces, is 0.91 eV (20%) under the median of 4 laboratories' measurements. For SiO₂ on Si(110), the HSE06 barrier for electrons from the valence edge of Si into amorphous SiO₂, as a mean over its interfaces, is 0.33 eV (8%) under the median of 2 laboratories' measurements."}, {"for": ["25%: a dangling bond on Si, backed by two O and one Si, with Si₀.₇₅Ge₀.₂₅"], "about": "Plane-wave PAW DFT, with waves that fade out about a cutoff of 510 eV and end at 561, the one k-point (¼, ¼, ¼) and 0.01 eV of Gaussian smearing. The meta-GGA r²SCAN and the screened hybrid HSE06 each relaxed all the atoms, at a fixed lattice. The learned potential PET-MAD proposed the forms. Each defect is in its lowest held charge, and a group such as OH is whole unless a note says otherwise. A layer's band edges are calculated apart, in the same functional on a k-mesh, and lined up by the potential at its inner atoms. They are the bulk material's, and lack a thin layer's confinement, though a monolayer's are those of the lone sheet. A crystal's have r²SCAN's shift from spin–orbit coupling, which nothing else has, and a glass's lie in the tails of its bands. Against 10 measured activation energies of H₂'s reaction with dangling bonds and of the H's loss, with zero-point terms, HSE06 was 0.35 eV off on average (16% of their size). That missed our marks, but beat predicting no change between like cases. The others' mean misses were: HISS 0.36 eV (17%), r²SCAN 0.39 eV (18%). At the Si and Ge of a channel, its barriers counted from H₂ in the gas were on average 0.33 eV too low (21%), and its energies to free an H atom 0.48 eV too high (18%). Some of the measured barriers count from H₂ dissolved in the oxide, which could move that first error by 0.1 eV (6%) either way. Those are all in Si, SiGe, SiC or SiO₂, and no other material's, passivant's or step's energy was checked. r²SCAN's anharmonic X–H stretches were on average 2.6% from 12 measured ones, some of them on free surfaces. That failed our check, as it did no better between like cases than predicting no change. Against 10 measured levels of dangling bonds at Si and SiC under SiO₂, HSE06 was 0.58 eV off on average (28% of the gap). That failed our check, as it did no better between like cases than predicting no change. On Si its +1/0 levels were on average 0.31 eV too low (28%), and its 0/−1 levels 0.13 eV too high (12%). On SiC those of a C adatom over a second-layer C, which may not be the measured centre, were 2.01 eV too high (62%). Against 46 measured levels of main-group defects in bulk crystals, placed in the middle of such stacks' channels, HSE06 gave a value for 43, and was 0.13 eV off on average (7% of the gap). That missed our marks, but beat predicting no change between like cases. Against 24 measured levels of transition metals placed likewise, HSE06 was 0.18 eV off on average (13% of the gap). That passed our check. Against 9 measured levels in insulators, which are less surely assigned, HSE06 gave a value for 7, and was 0.54 eV off on average (8% of the insulator's calculated gap), mostly too low. That missed our marks, but beat predicting no change between like cases. Against 36 measured valence offsets at insulators, HSE06 was 0.73 eV off on average (36% of their size), mostly too low. That missed our marks, but beat predicting no change between like cases. HSE06's isotropic hyperfine couplings were a median of 22% from 9 measured ones. That missed our marks, but beat predicting no change between like cases."}], "members": [{"member": "0%: a dangling bond on Si, backed by two O and one Si, with Si", "note": "At mid-gap HSE06 has the charge +1 when bare, and 0 with the passivant. The stack was built round an H atom at this site, so a larger passivant may have less room than one that was there as the insulator grew.", "HSE06": 2.92, "HISS": 2.98, "r²SCAN": 3.11}, {"member": "25%: a dangling bond on Si, backed by two O and one Si, with Si₀.₇₅Ge₀.₂₅", "note": "The stack was built round an H atom at this site, so a larger passivant may have less room than one that was there as the insulator grew.", "HSE06": 2.97, "HISS": 3.05, "r²SCAN": 3.12}], "agreement": {"margin": 0.05, "all methods": {"on_each_member's_sign": {"agree": 2, "disagree": 0}, "on_each_pair's_order": {"agree": 0, "disagree": 0, "too_close_to_tell": 1}}, "HISS against HSE06": {"on_each_member's_sign": {"agree": 2, "disagree": 0}, "on_each_pair's_order": {"agree": 0, "disagree": 0, "too_close_to_tell": 1}, "mean_difference": 0.07, "mean_absolute_difference_as_percent_of_the_mean_size": 2.4, "mean_absolute_difference_in_changes_between_members_as_percent_of_their_mean_size": 40.0}, "r²SCAN against HSE06": {"on_each_member's_sign": {"agree": 2, "disagree": 0}, "on_each_pair's_order": {"agree": 0, "disagree": 0, "too_close_to_tell": 1}, "mean_difference": 0.17, "mean_absolute_difference_as_percent_of_the_mean_size": 5.8, "mean_absolute_difference_in_changes_between_members_as_percent_of_their_mean_size": 80.0}}}, {"quantity": "the energy that passivation takes up, in eV, with atoms exchanged with their elements and the Fermi level at mid-gap in the material that each member names", "methods_and_checks": [{"for": ["0%: a dangling bond on Si, backed by two O and one Si, with Si"], "about": "Plane-wave PAW DFT, with waves that fade out about a cutoff of 510 eV and end at 561, the one k-point (¼, ¼, ¼) and 0.01 eV of Gaussian smearing. The meta-GGA r²SCAN and the screened hybrid HSE06 each relaxed all the atoms, at a fixed lattice. The learned potential PET-MAD proposed the forms. Each defect is in its lowest held charge, and a group such as OH is whole unless a note says otherwise. A layer's band edges are calculated apart, in the same functional on a k-mesh, and lined up by the potential at its inner atoms. They are the bulk material's, and lack a thin layer's confinement, though a monolayer's are those of the lone sheet. A crystal's have r²SCAN's shift from spin–orbit coupling, which nothing else has, and a glass's lie in the tails of its bands. Against 10 measured activation energies of H₂'s reaction with dangling bonds and of the H's loss, with zero-point terms, HSE06 was 0.35 eV off on average (16% of their size). That missed our marks, but beat predicting no change between like cases. The others' mean misses were: HISS 0.36 eV (17%), r²SCAN 0.39 eV (18%). At the Si and Ge of a channel, its barriers counted from H₂ in the gas were on average 0.33 eV too low (21%), and its energies to free an H atom 0.48 eV too high (18%). Some of the measured barriers count from H₂ dissolved in the oxide, which could move that first error by 0.1 eV (6%) either way. Those are all in Si, SiGe, SiC or SiO₂, and no other material's, passivant's or step's energy was checked. r²SCAN's anharmonic X–H stretches were on average 2.6% from 12 measured ones, some of them on free surfaces. That failed our check, as it did no better between like cases than predicting no change. Against 10 measured levels of dangling bonds at Si and SiC under SiO₂, HSE06 was 0.58 eV off on average (28% of the gap). That failed our check, as it did no better between like cases than predicting no change. On Si its +1/0 levels were on average 0.31 eV too low (28%), and its 0/−1 levels 0.13 eV too high (12%). On SiC those of a C adatom over a second-layer C, which may not be the measured centre, were 2.01 eV too high (62%). Against 46 measured levels of main-group defects in bulk crystals, placed in the middle of such stacks' channels, HSE06 gave a value for 43, and was 0.13 eV off on average (7% of the gap). That missed our marks, but beat predicting no change between like cases. Against 24 measured levels of transition metals placed likewise, HSE06 was 0.18 eV off on average (13% of the gap). That passed our check. Against 9 measured levels in insulators, which are less surely assigned, HSE06 gave a value for 7, and was 0.54 eV off on average (8% of the insulator's calculated gap), mostly too low. That missed our marks, but beat predicting no change between like cases. Against 36 measured valence offsets at insulators, HSE06 was 0.73 eV off on average (36% of their size), mostly too low. That missed our marks, but beat predicting no change between like cases. HSE06's isotropic hyperfine couplings were a median of 22% from 9 measured ones. That missed our marks, but beat predicting no change between like cases. For SiO₂ on Si(110), the HSE06 barrier for holes from Si into amorphous SiO₂, as a mean over its interfaces, is 0.91 eV (20%) under the median of 4 laboratories' measurements. For SiO₂ on Si(110), the HSE06 barrier for electrons from the valence edge of Si into amorphous SiO₂, as a mean over its interfaces, is 0.33 eV (8%) under the median of 2 laboratories' measurements."}, {"for": ["25%: a dangling bond on Si, backed by two O and one Si, with Si₀.₇₅Ge₀.₂₅"], "about": "Plane-wave PAW DFT, with waves that fade out about a cutoff of 510 eV and end at 561, the one k-point (¼, ¼, ¼) and 0.01 eV of Gaussian smearing. The meta-GGA r²SCAN and the screened hybrid HSE06 each relaxed all the atoms, at a fixed lattice. The learned potential PET-MAD proposed the forms. Each defect is in its lowest held charge, and a group such as OH is whole unless a note says otherwise. A layer's band edges are calculated apart, in the same functional on a k-mesh, and lined up by the potential at its inner atoms. They are the bulk material's, and lack a thin layer's confinement, though a monolayer's are those of the lone sheet. A crystal's have r²SCAN's shift from spin–orbit coupling, which nothing else has, and a glass's lie in the tails of its bands. Against 10 measured activation energies of H₂'s reaction with dangling bonds and of the H's loss, with zero-point terms, HSE06 was 0.35 eV off on average (16% of their size). That missed our marks, but beat predicting no change between like cases. The others' mean misses were: HISS 0.36 eV (17%), r²SCAN 0.39 eV (18%). At the Si and Ge of a channel, its barriers counted from H₂ in the gas were on average 0.33 eV too low (21%), and its energies to free an H atom 0.48 eV too high (18%). Some of the measured barriers count from H₂ dissolved in the oxide, which could move that first error by 0.1 eV (6%) either way. Those are all in Si, SiGe, SiC or SiO₂, and no other material's, passivant's or step's energy was checked. r²SCAN's anharmonic X–H stretches were on average 2.6% from 12 measured ones, some of them on free surfaces. That failed our check, as it did no better between like cases than predicting no change. Against 10 measured levels of dangling bonds at Si and SiC under SiO₂, HSE06 was 0.58 eV off on average (28% of the gap). That failed our check, as it did no better between like cases than predicting no change. On Si its +1/0 levels were on average 0.31 eV too low (28%), and its 0/−1 levels 0.13 eV too high (12%). On SiC those of a C adatom over a second-layer C, which may not be the measured centre, were 2.01 eV too high (62%). Against 46 measured levels of main-group defects in bulk crystals, placed in the middle of such stacks' channels, HSE06 gave a value for 43, and was 0.13 eV off on average (7% of the gap). That missed our marks, but beat predicting no change between like cases. Against 24 measured levels of transition metals placed likewise, HSE06 was 0.18 eV off on average (13% of the gap). That passed our check. Against 9 measured levels in insulators, which are less surely assigned, HSE06 gave a value for 7, and was 0.54 eV off on average (8% of the insulator's calculated gap), mostly too low. That missed our marks, but beat predicting no change between like cases. Against 36 measured valence offsets at insulators, HSE06 was 0.73 eV off on average (36% of their size), mostly too low. That missed our marks, but beat predicting no change between like cases. HSE06's isotropic hyperfine couplings were a median of 22% from 9 measured ones. That missed our marks, but beat predicting no change between like cases."}], "members": [{"member": "0%: a dangling bond on Si, backed by two O and one Si, with Si", "note": "At mid-gap HSE06 has the charge +1 when bare, and 0 with the passivant. The stack was built round an H atom at this site, so a larger passivant may have less room than one that was there as the insulator grew.", "HSE06": -1.57, "HISS": -1.75, "r²SCAN": -1.67}, {"member": "25%: a dangling bond on Si, backed by two O and one Si, with Si₀.₇₅Ge₀.₂₅", "note": "The stack was built round an H atom at this site, so a larger passivant may have less room than one that was there as the insulator grew.", "HSE06": -1.62, "HISS": -1.82, "r²SCAN": -1.68}], "agreement": {"margin": 0.05, "all methods": {"on_each_member's_sign": {"agree": 2, "disagree": 0}, "on_each_pair's_order": {"agree": 0, "disagree": 0, "too_close_to_tell": 1}}, "HISS against HSE06": {"on_each_member's_sign": {"agree": 2, "disagree": 0}, "on_each_pair's_order": {"agree": 0, "disagree": 0, "too_close_to_tell": 1}, "mean_difference": -0.19, "mean_absolute_difference_as_percent_of_the_mean_size": 11.9, "mean_absolute_difference_in_changes_between_members_as_percent_of_their_mean_size": 40.0}, "r²SCAN against HSE06": {"on_each_member's_sign": {"agree": 2, "disagree": 0}, "on_each_pair's_order": {"agree": 0, "disagree": 0, "too_close_to_tell": 1}, "mean_difference": -0.08, "mean_absolute_difference_as_percent_of_the_mean_size": 5.0, "mean_absolute_difference_in_changes_between_members_as_percent_of_their_mean_size": 80.0}}}]}